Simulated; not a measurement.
{"formula": "SrIr2Ga2", "space_group": "P4/nmm", "property": "Mössbauer parameters", "of": {"nucleus": "193Ir"}, "method": {"name": "r²SCAN", "program": "dft", "known_error": "These runs use's own PAW data, which differ from the ground state's."}, "notes": ["Spin–orbit coupling is left out, which can move the gradients at and beside Ir. In our tests it moved some heavy elements' by next to nothing, and Bi's in Bi₂Se₃ by over half."], "structure": {"origin_choice": 2, "cell": {"a": 4.317, "c": 10.201}, "sites": [["Sr", "2c", 0.25, 0.25, 0.2419], ["Ir", "2a", 0.75, 0.25, 0], ["Ir", "2c", 0.25, 0.25, 0.6261], ["Ga", "2b", 0.75, 0.25, 0.5], ["Ga", "2c", 0.25, 0.25, 0.8758]], "relaxed_in": "r²SCAN", "starting_structure": "a calculated one from the Open Quantum Materials Database"}, "values": {"sites": {"Ir1": {"isomer_shift_mm_per_s": -0.18, "quadrupole_splitting_mm_per_s": 3.91, "Vzz_1e21_V_per_m2": 25.4, "asymmetry": 0, "Vzz_axis": "along c"}, "Ir2": {"isomer_shift_mm_per_s": 1.12, "quadrupole_splitting_mm_per_s": -1.53, "Vzz_1e21_V_per_m2": -9.94, "asymmetry": 0, "Vzz_axis": "along c (towards a neighbouring Ga)"}}, "mean_isomer_shift_mm_per_s": 0.47}, "ground_state": {"method": "r²SCAN", "program": "dft", "energy_above_hull_meV_per_atom": 46, "magnetic_order": "none"}, "notes_on_the_results": {"notes": ["The parameters are for atoms at rest. Velocities are for the γ ray of 73 keV. The splitting has the sign of eQVzz, for the ground level's tabulated quadrupole moment Q of +751 mb (Stone, IAEA, INDC(NDS)-0833, 2021). A site's number counts its element's sites in the structure's order.", "By Löwdin's projections in the DFT code, Ir1's d orbitals hold 8.16 electrons, and dxy + dx²−y² − (dxz + dyz)/2 − dz² is −0.20, with z along the axis of Vzz; Ir2's d orbitals hold 8.22 electrons, and dxy + dx²−y² − (dxz + dyz)/2 − dz² is +0.01, with z along the axis of Vzz. These counts move charge from anions to cations, so they compare only between sites with like neighbours, and to about 0.03 electron. A positive imbalance makes Vzz more positive, but uneven p orbitals, which aren't counted, often outweigh it.", "The isomer shift is against Ir metal, from the density at the nucleus by a straight line that is fitted to the measured shifts of 7 sites. So few sites make the known error itself unsure, and five of them are complex ions, which we calculated in salts of our own choice.", "The remaining notes are on the crystal's structure and ground state.", "The crystal lies 46 meV per atom above another structure of this formula, one built by analogy with a form of SrRh₂Ga₂, in space group Fddd."]}, "run_times": {"this_property": ["r²SCAN single point with electric field gradients (10 atoms, 2,048 k-points): 44 s on 4 vCPUs (Intel Xeon).", "r²SCAN single point with electric field gradients on a coarser k-mesh as a check (10 atoms, 968 k-points): 50 s on 4 vCPUs (Intel Xeon).", "r²SCAN single point (10 atoms, 486 k-points): 43 s on 4 vCPUs (Intel Xeon).", "Together these used 9.1 vCPU-minutes."]}}